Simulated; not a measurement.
{"formula": "ScZr2N2", "space_group": "Immm", "property": "optical response and colour of a metal", "method": {"name": "r²SCAN", "program": "dft", "known_error": "In our tests on 21 metals, its reflectance near 633 nm missed the measured one by 4 percentage points in the median, but by 19 to 28 in copper, TiN and AuAl₂, and in an earlier test by 38 in VN."}, "notes": ["The spectrum is that of independent particles, without local fields or spin–orbit coupling. The free electrons' damping isn't calculated, but taken as 0.1 eV. The transitions between bands are smeared by 0.1 eV, and their lifetimes, which would smooth peaks and dips, are left out.", "A reflectance is a flat surface's at normal incidence, and the colour is that of its mirror reflection in daylight. They and ε are means over polarisations. The film is free-standing and has that mean ε, and the sunlight is AM1.5G. The sphere is far smaller than the wavelength, and a value for a range is a mean over photon energy. The dip is the lowest clear local minimum from 390 to 750 nm, and its place is only rough.", "The lowest plasmon is taken as the first energy at which ε₁ rises through zero with an ε₂ under 2, or under 5 if that zero is sharp. The strongest peak of energy loss can lie far higher. Over 8 eV ε₁ often grazes zero, so the plasmon can be many eV wide, and another zero could have counted. Its energy hasn't been tested against measurement."], "values": {"unscreened_plasma_energy_of_free_electrons_eV": 4.33, "least_unscreened_plasma_energy_over_polarisations_eV": 3.95, "polarisation_of_plasmon_and_onset": "along a", "lowest_plasmon_eV": 14.14, "interband_onset_eV": null, "reflectance_percent": {"450 nm": 48, "550 nm": 41, "633 nm": 40, "650 nm": 42}, "permittivity_at_633_nm": {"ε1": 1.8, "ε2": 10}, "dip_in_reflectance": {"wavelength_nm": 600, "reflectance_percent": 38}, "interband_ε2": {"0.5 eV": 30, "0.75 eV": 25, "1 eV": 19, "1.25 eV": 17, "1.5 eV": 15, "2 eV": 9.7, "3 eV": 9.7, "5 eV": 5.2}, "colour_CIELAB": {"L*": 70, "a*": -1, "b*": -7, "C*": 7}, "sunlight_absorbed_by_an_opaque_piece_percent": 48, "daylight_through_a_10_nm_film_percent": 35, "width_of_hyperbolic_range_eV": 0.0, "absorption_of_a_small_sphere_in_water_um2_per_um3": {"400 to 700 nm": 19, "700 to 1350 nm": 8.8}, "mean_interband_ε2_from_800_to_2500_nm": 21}, "structure": {"cell": {"a": 3.275, "b": 4.529, "c": 9.784}, "sites": [["Sc", "2a", 0, 0, 0], ["Zr", "4i", 0, 0, 0.319], ["N", "4j", 0.5, 0, 0.1635]], "relaxed_in": "r²SCAN", "starting_structure": "a calculated one from the Alexandria database"}, "ground_state": {"method": "r²SCAN", "program": "dft", "energy_above_hull_meV_per_atom": 107, "magnetic_order": "none"}, "notes_on_the_results": {"notes": ["The free electrons' plasma energy is 4.33 eV (5.0 along a, 3.9 along b and 4.0 along c). The plasmon is given for light polarised along a, where the crystal conducts best. That polarisation's ε₁ first rises through zero at 2.03 eV, but with an ε₂ of 10 that is too damped to count as a plasmon. The lowest zero that is sharp, or has little loss, is the plasmon at 14.14 eV.", "Up to 8 eV, the mean ε₂ of the transitions between bands has local peaks of 15 at 2.5 eV, 6.9 at 4.6 eV and 7.6 at 5.6 eV. For light polarised along a, the ε₂ of the transitions between bands is already over 1 at 0.3 eV, the lowest energy that is looked at, so no onset is given. A clear window, in which it stays under 1 just above the plasmon, is looked for only where the plasmon lies under 5 eV.", "At 633 nm, by axis, ε is −1.5 + 10i along a, 4.8 + 12i along b and 1.9 + 7.8i along c. Depending on the polarisation, it reflects 46% along a, 40% along b and 34% along c, a contrast of 12 points.", "Between 0.5 and 5 eV, a small sphere of it in water absorbs with its most prominent peak at 4.92 eV, where its cross-section for each volume is 51 μm² per μm³ and ε is 1.1 + 5.6i for the polarisation that absorbs most. The sphere's plasmon needs ε₁ near −3.5 and a small ε₂.", "From 2.54 eV to 3.83 eV, ε₁ is negative for one polarisation and positive for another, and that is the widest of several such stretches. But to count as hyperbolic it has to be larger in size than ε₂ in both, and no such range is 0.05 eV wide. Within that stretch it comes nearest at 2.76 eV, where ε is −3.0 + 11i along a, −2.3 + 16i along b and 4.0 + 11i along c."]}, "run_times": {"this_property": ["r²SCAN single point with independent-particle optics (5 atoms, 960 k-points, 38 empty bands): 17 min on 4 vCPUs (AMD EPYC)."]}}